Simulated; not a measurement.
{"formula": "Y5SnBi4", "space_group": "I4/m", "property": "plasma frequency and Fermi velocity", "method": {"name": "r²SCAN+rVV10", "program": "The DFT code and BoltzTraP2 26.3.1", "known_error": "In our tests on 28 metals, its plasma frequencies missed the measured ones by 13% in the median and were mostly too high, most of all in the magnets Fe and FeSn, at 1.7 and 2.6 times the measured."}, "notes": ["BoltzTraP2 interpolated the bands from 112 irreducible k-points. The sums over the Fermi surface are at 300 K, without spin–orbit coupling. The plasma frequency is Drude's, unscreened. All electrons are taken to have one mean free path λ, which isn't calculated. Correlations that make electrons heavier are left out."], "values": {"plasma_frequency_eV": 2.86, "rms_fermi_velocity_1e5_m_per_s": 5.75, "resistivity_times_mean_free_path_1e-16_ohm_m2": 37.0, "lowest_plasma_frequency_eV": 2.78, "highest_plasma_frequency_eV": 3.01, "resistivity_times_mean_free_path_along_best_axis_1e-16_ohm_m2": 34.0, "resistivity_times_mean_free_path_along_worst_axis_1e-16_ohm_m2": 38.7}, "structure": {"cell": {"a": 9.922, "c": 6.272}, "sites": [["Y", "2a", 0, 0, 0], ["Y", "8h", 0.2038, 0.4005, 0], ["Sn", "2b", 0, 0, 0.5], ["Bi", "8h", 0.0982, 0.6993, 0]], "relaxed_in": "r²SCAN+rVV10", "starting_structure": "a calculated one from the Alexandria database"}, "ground_state": {"method": "r²SCAN+rVV10", "program": "dft", "energy_above_hull_meV_per_atom": 47, "magnetic_order": "none"}, "notes_on_the_results": {"notes": ["The plasma frequency is 2.78 eV in the ab plane and 3.01 along c, with a root mean square of 2.86. On their own k-mesh, these sums have 0.29 states per eV and atom at the Fermi level.", "The resistivity times λ is 38.7 × 10⁻¹⁶ Ω m² in the ab plane and 34.0 along c, with a harmonic mean of 37.0.", "The remaining notes are on the crystal's structure and ground state.", "Spin–orbit coupling takes the ground state's density of states at the Fermi level from 0.30 to 0.24 per eV per atom."]}, "run_times": {"this_property": ["r²SCAN+rVV10 single point with band energies, 3 runs (10 atoms, 160 k-points): from 8 s (bands at 42 k-points) to 21 s (bands at 320 k-points) on 16 vCPUs (AMD EPYC), summing to 41 s.", "BoltzTraP2, band interpolation and Boltzmann transport, 2 runs (10 atoms, 5 bands): 5 s (42 irreducible k-points) and 5 s (112 irreducible k-points) on 4 vCPUs (AMD EPYC).", "Together these used 12 vCPU-minutes."]}}